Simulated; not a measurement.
{"formula": "CrMo2Te2Se4", "space_group": "Pc", "property": "magnetic ground state among collinear orders", "method": {"name": "r²SCAN+rVV10", "program": "dft", "known_error": "On metals of V to Ni other than oxides and halides in our tests, it told rightly whether a magnet has a net moment or is an antiferromagnet in 82 of 96, made strong magnets' net moments 14% too large on average, and gave moments to 13 of 22 that have no magnetic order. Its competing phases and elements may have used one too. Put on one zero, their energies agreed within 0.13 meV per atom in nine of ten, but about one magnetic run in fifty ended in another state."}, "notes": ["The moments are spins alone, and a site's is that within a sphere whose radius is about 0.4 of its atom's shortest bond.", "A label such as Te2 counts that element's sites, in the structure's order.", "The values with spin–orbit coupling rest on a further run, with no atom moved and the spins started along c. All the others leave it out.", "r²SCAN+rVV10 can give a metal moments that are too large, or that the real one lacks, and can choose the wrong order."], "caution": "Some of these results are doubtful; see the notes after them.", "values": {"magnetic_order": "antiferromagnetic", "kind_of_order_is_decided_in_this_method": true, "net_moment_μB_per_formula_unit": 0.0, "site_moments_μB": {"Cr": [2.83, -2.83], "Te2": [0.07, -0.07], "Te1": [0.07, -0.07]}, "with_spin_orbit": {"sizes_of_spin_moments_μB": {"Cr": 2.84}}, "without_it_on_the_same_k_points": {"sizes_of_spin_moments_μB": {"Cr": 2.83}}, "list_of_orders_from_another_structure_or_filling": [{"order": "the ground state's order (spins opposed in 2/3 of the Cr–Cr pairs at 3.37 Å, 1/3 at 5.84 Å and none at 20.44 Å)", "energy_meV_per_magnetic_atom": -306}, {"order": "spins opposed in 2/3 of the Cr–Cr pairs at 3.37 Å, 2/3 at 5.84 Å and none at 20.44 Å", "energy_meV_per_magnetic_atom": -214}, {"order": "spins opposed in none of the Cr–Cr pairs at 3.37 Å, none at 5.84 Å and all at 20.44 Å", "energy_meV_per_magnetic_atom": 0.0}, {"order": "parallel spins", "energy_meV_per_magnetic_atom": 0}]}, "structure": {"cell": {"a": 20.439, "b": 3.38, "c": 5.821, "beta": 95.53}, "sites": [["Cr", "2a", 0, 0.2429, 0], ["Mo", "2a", 0.3399, 0.2501, 0.4462], ["Mo", "2a", 0.6587, 0.25, 0.2197], ["Te", "2a", 0.0908, 0.2503, 0.3654], ["Te", "2a", 0.9093, 0.2501, 0.3039], ["Se", "2a", 0.2594, 0.25, 0.0853], ["Se", "2a", 0.4203, 0.25, 0.1397], ["Se", "2a", 0.5783, 0.25, 0.5262], ["Se", "2a", 0.7391, 0.2499, 0.5806]], "relaxed_in": "r²SCAN+rVV10", "starting_structure": "a calculated one from the Alexandria database"}, "ground_state": {"method": "r²SCAN+rVV10", "program": "dft", "energy_above_hull_meV_per_atom": 78}, "notes_on_the_results": {"notes": ["By their coarse meshes of k-points, the list's energies can be several meV off.", "The runs in the list of orders had another structure, spin state or filling of the orbitals than the ground state, so their energies don't measure the coupling of its spins.", "The crystal's structure is within 0.1 Å of space group R3m.", "The crystal's relaxation began in space group P3m1 with 9 atoms in the primitive cell, and didn't keep that symmetry.", "Spins are opposed in all of the Cr–Cr pairs at 3.34 Å and in half at 3.38 Å. The spins form (010) layers 1.7 Å apart, two up and two down.", "This is the lowest state found from 14 collinear starts. The list's distances and energies, per Cr, are from rougher runs with fewer k-points, on one structure from earlier in the search, far from the final one. With the two compared states relaxed and with the full k-points, this state lies 309 meV per Cr below parallel spins.", "Parallel spins gain 67 meV per Cr by a distortion that changes the crystal's symmetry, to which an opposed order led, and the comparison allows for that.", "The ground state's bands, in r²SCAN+rVV10, touch or overlap only slightly, and that functional can close a real gap."]}}